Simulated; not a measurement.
{"formula": "SrNiO3", "space_group": "P6_3mc", "property": "core-level binding energy in X-ray photoemission", "of": {"line": "Sr 3d5/2"}, "method": {"name": "r²SCAN+U (U = 2.4 eV on Ni) without the valence electrons' spin–orbit coupling, with a core electron taken out of one atom in a supercell of 60 atoms, and the valence electrons relaxed (ΔSCF)", "program": "dft", "known_error": "We have set no line with a U against a measurement. Without one, r²SCAN's own energies in crystals with a gap were usually too high, by up to 1.3 eV for a 1s line and 3.8 for others."}, "notes": ["The hole leaves the supercell charged. The DFT code adds 0.42 eV for its periodic images, with the electrons' permittivity of 4.5 to 8.0 that it gives in r²SCAN.", "Counted from the valence band's top, an energy tells as much of that top as of the atom's charge, and a spectrum that is counted from the Fermi level would lie higher.", "The energies are the calculation's own, with no measured line to set their scale. In the supercell, the DFT code's search for a lower state of the electrons was off. Satellites, vibrations and surfaces are left out.", "The remaining notes are on the crystal's structure and ground state.", "In a compound of low-spin Fe, Co or Ni without moments, the gap in r²SCAN+U can be too wide as well as too narrow."], "caution": "The crystal's structure or ground state is in some doubt; see the notes after the results.", "structure": {"cell": {"a": 5.386, "c": 4.765}, "sites": [["Sr", "2b", "1/3", "2/3", 0], ["Ni", "2a", 0, 0, 0.1888], ["O", "6c", 0.1532, 0.8468, 0.4371]], "relaxed_in": "r²SCAN+U (U = 2.4 eV on Ni)", "starting_structure": "a calculated one from the Alexandria database"}, "values": {"binding_energy_from_the_valence_band_top_eV": 131.9, "counted_from": "the valence band's top"}, "ground_state": {"method": "r²SCAN+U", "program": "dft", "energy_above_hull_meV_per_atom": 16, "magnetic_order": "none"}, "notes_on_the_results": {"notes": ["The same calculation in plain r²SCAN gives 131.93 eV.", "The remaining notes are on the crystal's structure and ground state.", "The crystal lies 16 meV per atom above another structure of this formula, one from our own calculations in space group Pnma."]}, "run_times": {"this_property": ["r²SCAN+U single point (10 atoms, 162 k-points): 7 s on 4 vCPUs (AMD EPYC).", "r²SCAN DFPT permittivity and Born charges with their ground state (10 atoms, 6×6×6 k-mesh, further k-points of its own for the field's response): 13 s on 16 vCPUs (AMD EPYC).", "pydefect, image-charge correction: 1 s on 4 vCPUs (Intel Xeon).", "r²SCAN+U ΔSCF core-level binding energy from a ground state and a spin-polarised core-hole run (60 atoms, 3×3×3 k-mesh): 2.4 min on 16 vCPUs (AMD EPYC).", "r²SCAN single point (10 atoms, 162 k-points): 8 s on 4 vCPUs (AMD EPYC).", "r²SCAN ΔSCF core-level binding energy from a ground state and a spin-polarised core-hole run (60 atoms, 3×3×3 k-mesh): 1.8 min on 16 vCPUs (AMD EPYC).", "Together these used 73 vCPU-minutes."]}}